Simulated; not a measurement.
{"formula": "NH4ScAs2O7", "space_group": "P2_1/c", "property": "point defect", "of": {"defect": "O on N's site"}, "method": {"name": "r²SCAN supercell at one k-point, searched from several starting structures in PBEsol, corrected for its size, and set against HSE06's band edges", "program": "VASP 6.6.1, with our DFT code for the band edges and the permittivity, and pydefect 0.10.1 for the correction"}, "notes": ["Charges from +1 to −1 were calculated, in a supercell of 120 atoms whose images lie 9.9 Å apart. There, at one mean-value k-point, away from Γ, VASP relaxed eleven defect structures with PBEsol, and then, with r²SCAN, the best at each charge that the defect held. A relaxation stops, often at its first step in the second functional, once it is predicted to gain under 4 meV more in the first or 8 meV in the second, and that gain is counted. One that runs out of steps may have up to 50 meV left. The size correction (after Kumagai and Oba) uses a static permittivity of 7.8 to 8.7 by axis.", "Only the nearest neighbours are listed, so longer bonds may be left out.", "The remaining notes are on the crystal's structure and ground state.", "The gap in r²SCAN is typically 20 to 30% too narrow, by our tests."], "caution": "Some of these results are doubtful; see the notes after them.", "structure": {"cell": {"a": 7.826, "b": 10.795, "c": 8.851, "beta": 107.8}, "sites": [["N", "4e", 0.1793, 0.1552, 0.0542], ["H", "4e", 0.1075, 0.1221, 0.1264], ["H", "4e", 0.0989, 0.2122, -0.0314], ["H", "4e", 0.2113, 0.08, -0.0023], ["H", "4e", 0.2967, 0.1964, 0.1214], ["Sc", "4e", 0.238, 0.6055, 0.2591], ["As", "4e", 0.1321, 0.5937, 0.8298], ["As", "4e", 0.4411, 0.6332, 0.6915], ["O", "4e", 0.0054, 0.5153, 0.2749], ["O", "4e", 0.0822, 0.7315, 0.741], ["O", "4e", 0.1467, 0.5964, 0.019], ["O", "4e", 0.306, 0.6121, 0.5075], ["O", "4e", 0.3435, 0.5493, 0.8156], ["O", "4e", 0.3582, 0.0691, 0.776], ["O", "4e", 0.4591, 0.7199, 0.2565]], "relaxed_in": "r²SCAN", "starting_structure": "a measured one from the Crystallography Open Database"}, "values": {"stable_charges": null, "transition_levels": null, "formation_energy_with_fermi_level_at_valence_band_top_eV": null, "formation_energy_with_fermi_level_in_mid_gap_eV": null}, "ground_state": {"method": "r²SCAN", "program": "our DFT code", "energy_above_hull_meV_per_atom": 20, "magnetic_order": "none"}, "notes_on_the_results": {"notes": ["The perfect crystal gains by a distortion that a defect or a carrier set off in another calculation, so it is probably unstable at 0 K, and these numbers are for the undistorted form.", "The band edges are HSE06's, by our DFT code, 5.9 eV apart. Aligned by the mean electrostatic potential, HSE06's valence-band top lies 0.80 eV below r²SCAN's, and its conduction-band bottom 0.44 eV above r²SCAN's, whose gap is 4.64 eV with the supercell's settings. Unless it is said below, a deep level stays put while those edges move, so its depth changes by that edge's shift.", "The defect's levels aren't settled, since at a charge of +1, 0 and −1 the whole cell rearranged. Started from the same rearrangement, the perfect supercell gains nothing that matters in PBEsol, so the rearrangement is the defect's own, and reaches too far for this cell.", "The study goes on without counting those runs of the defect, so none of the numbers below is settled. As the Fermi level rises through the gap, the defect's charge goes from +1 to 0, then −1. (+1/0) lies 3.44 eV above the valence-band top and 2.45 eV below the conduction-band bottom: its electron traps itself on and around one As (one with 4 O neighbours). That comes from the closed shell's own orbital, counted from the band edge, which avoids the self-interaction that spreads such a carrier. This level moves with that edge, so HSE06's shift is no part of its depth. In our tests an electron that spreads this far over its neighbours came out up to 1 eV deeper than in HSE06, where that charge often wasn't stable. (0/−1) isn't settled: it comes out 4.00 eV above the valence-band top and 1.90 eV below the conduction-band bottom, but would move towards the trapped electron's level by as much as that one is too deep. The crossing (+1/−1) doesn't depend on that, and lies 3.72 eV above the valence-band top.", "At a charge of +1, it has 2 H at 0.99 Å, where N had 4 H at 1.03 Å (of which 2 H are now 1.52 to 1.56 Å away), and lies 0.3 Å off the site, and one H atom has moved 1.0 Å away from the defect's site. At a charge of −1, it has 2 H at 0.98 Å, where N had 4 H at 1.03 Å (of which 2 H are now 1.49 to 1.76 Å away), and 2 O atoms have moved 0.6 to 0.8 Å off their sites. At a charge of 0 the defect has the trapped electron. 30% of its orbital is on one As, with 56% in all on three O nearby. The As's 4 bonds to O, of 1.65 to 1.76 Å, lengthen by between 0.04 and 0.21 Å. The As moves 0.31 Å relative to those neighbours.", "Formation energy, not settled: 1.09 eV with the Fermi level in mid-gap (−1.86 eV at the valence-band top and −0.31 eV at the conduction-band bottom), with chemical potentials, counted from the elements at 0 K, of −1.98 eV for O and 0.00 eV for N, in equilibrium with solid As₂O₃ from the Materials Project, solid H₂O from the Materials Project, solid Sc(OH)₃ from the Materials Project and solid ScAsO₄·H₂O (structure by analogy). By these energies the crystal can't form from H₂, N₂ and O₂ at 1000 K and 1 bar (−0.71 eV for H, −1.03 eV for N and −1.10 eV for O), so, of the growths that its competing phases allow, the one that needs the least of those gases is taken, whether or not it is the best. Where the energy is below zero, the defect would form until it had moved the Fermi level. These energies put the crystal 19 meV per atom above its competing phases of other formulas, which is within the functional's error, so it is taken as level with them, which narrows the chemical potentials' range or fixes them.", "At a charge of 0 the defect can capture a hole from the valence-band top, which frees 3.44 eV. Its luminescence isn't settled, since its levels aren't, so these numbers are only for information. The atoms then move, by 5.9 amu^½ Å in mass-weighted distance, and give 2.22 eV to phonons, so the emission peaks at 1.22 eV. Of that relaxation, 0.36 eV is the correction for the cell's size, mostly for the ions' polarisation beyond it. The motion and its forces are only those within the cell. By the forces that set off that motion, the phonons' mean energy is 66 meV, and so the Huang–Rhys factor is 34. That makes the band 0.90 eV wide at half its height in the cold, and 0.98 eV at 300 K. The two states' parabolas cross 0.17 eV up, which is the classical barrier to capture without light. Any error in HSE06's gap passes into these energies.", "At a charge of +1, 0 and −1 at least one starting structure didn't settle, or rearranged the whole cell, and is left out.", "These further numbers aren't settled. States at a charge of +1, 0 and −1 aren't counted, since the whole cell rearranged. If they are counted, then by r²SCAN's own states, at +1, 0 and −1, without the trapped one, (+1/−1) lies 2.54 eV below the conduction-band bottom, and the uncounted state at a charge of 0 misses being stable by 0.83 eV. The formation energy in mid-gap is then 0.80 eV, under the conditions of growth that favour the defect most.", "The remaining notes are on the crystal's structure and ground state.", "Learned potentials relaxed some other structures of this formula and put them higher, and DFT didn't calculate them, so one may still be lower."], "on_the_method": {"known_error": "This sort of defect wasn't checked systematically, but donors' levels deeper than 0.1 eV were 0.4 eV from measured ones on average, and anion vacancies' 0.6 eV; formation energies were 0.5 eV off for Schottky and Frenkel pairs, nearly all in halides, and a like calculation of neutral oxygen vacancies was 0.8 eV off."}}, "run_times": {"this_property": ["Our DFT code, r²SCAN single point, 2 runs (60 atoms): 6 s (16 k-points) and 25 s (60 k-points) on 16 vCPUs.", "Our DFT code, HSE06 single point (60 atoms, 8 k-points): 3.4 min on 32 vCPUs (Intel Xeon).", "Our DFT code, r²SCAN single point with band energies (60 atoms, 36 k-points, bands at 4 k-points): 23 s on 16 vCPUs (Intel Xeon).", "Our DFT code, r²SCAN DFPT Γ-point phonons, permittivity and Born charges with their ground state (60 atoms, 16 k-points, further k-points of its own for the field's response): 6.0 min on 16 vCPUs (Intel Xeon).", "pydefect, finite-size charge corrections, 21 runs: 2 to 7 s each on 4 vCPUs, summing to 60 s.", "Its runs, timed or not, include those on the perfect crystal, and any on an element, but not those behind its hull of competing phases."]}}